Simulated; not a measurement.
{"formula": "Sr3Co2TiO9", "space_group": "C2", "property": "band gap", "method": {"name": "HSE06, without phonons or spin–orbit coupling", "program": "dft", "known_error": "In our tests HSE06 and r²SCAN disagreed on which magnets are half-metals, as on Co₂MnSi and Co₂FeSi, and we have no test of one spin's gap against measurement."}, "notes": ["HSE06 exaggerates a metal's splitting of the spins, and can make a half-metal of one that really has no such gap, or no moments.", "The calculation keeps the crystal's symmetry, so it could miss a gap that needs orbitals or charges to order, or atoms to pair.", "The remaining notes are on the crystal's structure and ground state.", "r²SCAN+U can choose the wrong magnetic order, or give one to a crystal that really has none.", "With a U, an order of the d orbitals can distort a crystal far more than it really does."], "caution": "The crystal's structure or ground state is in some doubt; see the notes after the results.", "values": {"band_gap_eV": 0.0, "gap_of_one_spin_eV": 1.79, "sizes_of_the_largest_moments_within_atomic_spheres_μB": {"Co": 2.46, "O": 0.17}}, "structure": {"cell": {"a": 9.523, "b": 5.466, "c": 6.691, "beta": 91}, "sites": [["Sr", "2a", 0, 0, 0], ["Sr", "4c", 0.1655, 0.4964, 0.3301], ["Co", "4c", 0.1671, 0.4962, 0.8332], ["Ti", "2b", 0, 0.0031, 0.5], ["O", "2a", 0, 0.5157, 0], ["O", "4c", 0.0845, 0.2282, 0.6697], ["O", "4c", 0.0913, 0.7212, 0.6675], ["O", "4c", 0.1626, 0.9815, 0.3317], ["O", "4c", 0.2448, 0.2803, 0.0006]], "relaxed_in": "r²SCAN+U (U = 2.3 eV on Co and 1.4 eV on Ti)", "starting_structure": "a calculated one from the Alexandria database"}, "ground_state": {"method": "r²SCAN+U", "program": "dft", "energy_above_hull_meV_per_atom": 50, "band_gap_eV": 0.0, "magnetic_order": "ferromagnetic"}, "notes_on_the_results": {"notes": ["The valence and conduction bands overlap, by at least 0.23 eV.", "It is a half-metal in HSE06: the minority spin has a gap of 1.79 eV, with the Fermi level about 0.3 eV above the gap's lower edge.", "In r²SCAN+U it isn't a half-metal.", "The remaining notes are on the crystal's structure and ground state.", "The crystal's relaxation began in space group P-3m1 with 15 atoms in the primitive cell, and didn't keep that symmetry.", "The crystal comes out as a metal with its U, which suits insulators: a U favours moments, and an order of charges or orbitals that would open a gap can be missed."]}, "run_times": {"this_property": ["HSE06 single point with band energies, 2 runs (15 atoms, 90 k-points, bands at 11 k-points, spin-polarised): 1.8 to 1.9 min each on 16 vCPUs (AMD EPYC).", "PBEsol+U single point, 2 runs (15 atoms, 18 k-points, spin-polarised): 13 s each on 4 vCPUs (AMD EPYC).", "PBEsol+U search for the lowest filling of the orbitals (15 atoms, 18 k-points, spin-polarised, light settings): 2.3 min on 4 vCPUs (AMD EPYC).", "Together these used 70 vCPU-minutes."]}}